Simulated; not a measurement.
{"subject": "SiGe with Mn on 3.12% of the Si sites (7.3×10²⁰ cm⁻³)", "series": ["Dopants on 3.12% of the Si sites of SiGe (7.3×10²⁰ cm⁻³)", "Mn on Si in SiGe"], "host": {"name": "SiGe", "space_group": "F-43m", "conventional_vectors_ang": {"a": [5.547, 0.0, 0.0], "b": [0.0, 5.547, 0.0], "c": [0.0, 0.0, 5.547]}, "about": "Its lattice was relaxed beforehand in our DFT code, with r²SCAN. It's an ordered model of an alloy whose real crystals are usually disordered.", "conduction_edge_at": "0.83 of the way from Γ to X", "valence_edge_at": "Γ"}, "cell": {"about": "One neutral dopant in a periodic cell with the undoped lattice, so the dopants form an ordered array, all of them substitutional, with no pairs, clusters or compensating defects. It doesn't show whether so much can be dissolved, or how much of it would be active in a real sample. In particular, one neutral dopant can't form a negative DX centre by taking another's electron.", "formula": "Ge32Si31Mn", "nearest_dopants_apart_ang": 11.1, "vectors_ang": [[11.094, 0.0, 0.0], [0.0, 11.094, 0.0], [0.0, 0.0, 11.094]]}, "structure": {"method": "r²SCAN in VASP 6.6.1 (our patched build), on a k-mesh of 3×3×3, through Γ, with our own optimiser. PBEsol first relaxed 7 starts with no symmetry in a cell of 64 atoms: the dopant on its site, with its neighbours moved out or in, with a bond broken in either of two ways, and shaken. r²SCAN then relaxed the lowest few there, each with the symmetry that it nearly had, and the best once more with no symmetry and a bond stretched. A form with less symmetry is taken only if it's lower by about 0.03 eV. In r²SCAN, a dopant whose valence differs from the replaced atom's began with a moment, and unless one is given lost it, or was lower without it. A hybrid's own relaxation, which wasn't run, might trap a carrier that this leaves free.", "known_error": "The search can miss a lower form for a dopant with two or more spare electrons. ", "site": "Si site, beside 4 Ge", "point_group": "-43m", "keeps_the_site's_symmetry": true, "dopant's_move_ang": 0.0, "bonds_ang": ["Ge 2.451", "Ge 2.451", "Ge 2.451", "Ge 2.451"], "moment_bohr_magnetons": 3.01, "the_replaced_atom's_bonds_ang": ["Ge 2.402", "Ge 2.402", "Ge 2.402", "Ge 2.402"], "atoms_near_the_dopant_ang": ["Mn 0.000 0.000 0.000", "Ge -1.415 -1.415 -1.415", "Ge -1.415 1.415 1.415", "Ge 1.415 -1.415 1.415", "Ge 1.415 1.415 -1.415", "Si -0.004 2.778 2.778", "Si 0.004 2.778 -2.778", "Si 0.004 -2.778 2.778", "Si -0.004 -2.778 -2.778", "Si 2.778 -0.004 2.778", "Si 2.778 0.004 -2.778", "Si 2.778 2.778 -0.004", "Si 2.778 -2.778 0.004", "Si -2.778 0.004 2.778", "Si -2.778 -0.004 -2.778", "Si -2.778 2.778 0.004", "Si -2.778 -2.778 -0.004"]}, "lattice_strain": {"method": "r²SCAN in VASP 6.6.1 (our patched build): the doped cell's stress, less the undoped cell's and corrected for the plane waves' cutoff and the forces left on its atoms, over the host's stiffness. This is the strain that would free the cell, to first order, averaged over the dopant's orientations. It includes the free carriers' own effect. The bands below are at the undoped lattice, and the gap's further change is the undoped host's under this strain, in r²SCAN.", "known_error": "Against measured lattices, for 17 dopants in Si, Ge, diamond, GaAs, GaSb and two oxides, the median error in the strain over the dopants' density was 0.25 Å³, or 9%, with every sign right, which passed our check. In those oxides, Nb's in SrTiO₃ was 1% too large, and Sn's in In₂O₃ 37% too small. It has no layered host.", "mean_linear_strain_percent": 0.097, "linear_strain_over_the_dopants'_density_ang3": 1.33, "gap's_further_change_eV": 0.005}, "bands": {"method": "Each method is a self-consistent run in VASP 6.6.1 (our patched build) on the structure above, with a Gaussian smearing of 0.08 eV and no spin–orbit coupling. Our own script unfolds its orbitals by projecting them on the host's Bloch states. A doped cell's band edge is where most of the weight of the host's edge state has gone, so the dopant's own states may lie in the gap beyond it. Where the dopant splits degenerate states, an edge or valley is the mean of those that fold onto one k-point of the cell. Changes are from the same cell with no dopant, and an edge's own shift is against the mean potential at the cores of the host's atoms beyond the dopant's neighbours. A share on an atom is that of the weight within all the atoms' spheres. Carriers count as free where over half of their orbital (or 35%, if that gives a whole number of them) lies on the host's few states nearest the edge, or nearly all on its nearest dozen, and the edge itself holds some. Two filled orbitals that share one such state evenly count as one. The plane waves reach 430 eV, with the PAW files Ge_GW, Mn_pv and Si_GW. The array folds host states near the conduction edge onto each other, and the dopant's self-consistent potential mixes them. The scattering potential is the root-mean-square matrix element between those that first become nearly level, about 0.04 eV from the edge and 0.57 Å⁻¹ apart, times the cell's volume. Where a second band is nearly level at the same wavevector, the mean includes the element with it too, which may be zero by symmetry. In the Born approximation the rate of scattering between them goes as its square. It isn't a mobility, and says nothing of scattering between other states. It's left out where the dopant mixes them strongly with further levels. Levels are from the doped cell's valence edge, and their ranges are over the k-points that were run. The dopant's own are the states with over a quarter of their weight on it, within the energies that were looked at. For these levels, an edge that isn't well defined is taken as the undoped cell's, aligned by the potential at the cores, or, in a cell with no free carriers or partly filled band, as its lowest empty level, if that is higher.", "known_error": "Which of a dopant's carriers are bound, and its own levels, weren't checked against measurements, and one dopant in a cell can't be a mixture of charge states. Mo on 6.25% of In₂O₃'s In sites has no free electrons here in HSE06, though measured Mo-doped films have 2 to 5×10²⁰ cm⁻³. In our tests on F in ZnO and Al in Si, a cutoff of 620 eV with finer grids moved the meta-GGAs' change of gap, Fermi level and mass by at most 1%. For Al in 54 atoms of Si, a finer k-mesh moved HSE06's by 3%, 1% and under 1%. The array's shape matters. For 147 dopants in two shapes of cell, scaled to one concentration, r²SCAN's change of gap differed by a median of 0.012 eV (28% of it), and for one in ten by over 0.04 eV, or more than its own size. ", "HSE06, a screened hybrid": {"k_mesh": "2×2×2, shifted off Γ", "spin": "It was started with a moment, and the array's moments are all parallel. An edge's level is the two spins' mean.", "outcome": "It gives no free carriers.", "moment_bohr_magnetons": {"cell": 3.0, "in_the_dopant's_sphere": 4.01, "in_its_neighbours'": -0.52}, "undoped_gap_eV": 1.091, "conduction_edge": {"shift_eV": 0.054, "weight_kept_percent": 93, "on_the_dopant_percent": 3.2, "minority_spin_over_majority_eV": -0.052}, "valence_edge": {"note": "It isn't well defined, since the dopant spreads its weight over levels that lie well apart.", "split_in_the_majority_spin_between": [{"shift_eV": -0.408, "weight_percent": 47}, {"shift_eV": 0.701, "weight_percent": 50}]}, "gap_between_the_cell's_filled_and_empty_bands_at_the_k_points_run_eV": -0.441, "next_valleys": [{"band": "conduction", "at": "L", "from_the_edge_when_undoped_eV": 0.427, "change_eV": 0.028}], "conduction_band_at_the_level_that_one_electron_for_each_dopant_would_reach": {"slope_over_the_undoped_band's": 0.98, "at_each_pair_of_k_points": [0.97, 0.97, 1.01, 0.98], "with_only_the_seven_nearest_put_down_to_the_array": 0.98, "with_the_array's_own_slowing": 0.96, "weight_kept_percent": 92, "on_the_dopant_percent": 3.5, "mostly_in_its_shell": "d", "on_the_replaced_atom_when_undoped_percent": 1.5}, "scattering_potential_for_electrons_eV_ang3": 28.0, "impurity_bands_in_the_gap": [{"spin": "majority", "range_at_its_few_k_points_eV": [0.26, 0.7], "on_the_dopant_percent": 15, "on_its_neighbours_percent": 32, "can_hold_electrons": 2}], "dopant's_own_levels": [{"shell": "d", "lies": "in the conduction band", "spin": "minority", "mean_eV": 2.33, "range_eV": [2.27, 2.42], "filled_percent": 0, "on_the_dopant_percent": 32}, {"shell": "d", "lies": "in the conduction band", "spin": "minority", "mean_eV": 3.4, "range_eV": [3.35, 3.52], "filled_percent": 0, "on_the_dopant_percent": 30}], "energies_looked_at_eV": [-1.2, 3.6], "notes": ["The cell's own gap is negative, as its filled and empty bands overlap.", "Its k-mesh is too coarse to give a wide band's mean level or filling, and may part one such band into several entries."]}, "r²SCAN, a meta-GGA": {"k_mesh": "6×6×6, shifted off Γ", "spin": "It was started with a moment, and the array's moments are all parallel. An edge's level is the two spins' mean.", "outcome": "The dopant mixes so strongly with the host's valence band that its holes are neither clearly free nor clearly bound, so they are given no number, Fermi level or mass.", "moment_bohr_magnetons": {"cell": 3.0, "in_the_dopant's_sphere": 3.7, "in_its_neighbours'": -0.42}, "undoped_gap_eV": 0.774, "conduction_edge": {"shift_eV": 0.056, "weight_kept_percent": 91, "on_the_dopant_percent": 6.5, "minority_spin_over_majority_eV": -0.072}, "valence_edge": {"note": "It isn't well defined, since the dopant spreads its weight over levels that lie well apart.", "split_in_the_majority_spin_between": [{"shift_eV": -0.402, "weight_percent": 47}, {"shift_eV": 0.587, "weight_percent": 50}]}, "next_valleys": [{"band": "conduction", "at": "L", "from_the_edge_when_undoped_eV": 0.421, "change_eV": 0.026}], "impurity_bands_in_the_gap": [{"spin": "majority", "mean_eV": 0.31, "range_eV": [0.09, 0.59], "filled_percent": 4, "on_the_dopant_percent": 20, "on_its_neighbours_percent": 29, "can_hold_electrons": 2}], "dopant's_own_levels": [{"shell": "d", "lies": "in the conduction band", "spin": "minority", "mean_eV": 1.59, "range_eV": [1.13, 2.27], "filled_percent": 0, "on_the_dopant_percent": 48}, {"shell": "d", "lies": "in the conduction band", "spin": "minority", "mean_eV": 2.77, "range_eV": [2.66, 2.91], "filled_percent": 0, "on_the_dopant_percent": 36}], "energies_looked_at_eV": [-1.2, 3.1]}, "TASK, a meta-GGA made for band gaps": {"k_mesh": "6×6×6, shifted off Γ", "spin": "It was started with a moment, and the array's moments are all parallel. An edge's level is the two spins' mean.", "outcome": "The dopant mixes so strongly with the host's valence band that its holes are neither clearly free nor clearly bound, so they are given no number, Fermi level or mass.", "moment_bohr_magnetons": {"cell": 3.01, "in_the_dopant's_sphere": 3.96, "in_its_neighbours'": -0.53}, "undoped_gap_eV": 1.106, "conduction_edge": {"shift_eV": 0.066, "weight_kept_percent": 94, "on_the_dopant_percent": 3.5, "minority_spin_over_majority_eV": -0.048}, "valence_edge": {"note": "It isn't well defined, since the dopant spreads its weight over levels that lie well apart.", "split_in_the_majority_spin_between": [{"shift_eV": -0.498, "weight_percent": 39}, {"shift_eV": 0.548, "weight_percent": 58}]}, "next_valleys": [{"band": "conduction", "at": "L", "from_the_edge_when_undoped_eV": 0.541, "change_eV": 0.021}], "impurity_bands_in_the_gap": [{"spin": "majority", "mean_eV": 0.24, "range_eV": [0.02, 0.55], "filled_percent": 4, "on_the_dopant_percent": 18, "on_its_neighbours_percent": 30, "can_hold_electrons": 2}], "dopant's_own_levels": [{"shell": "d", "lies": "in the conduction band", "spin": "minority", "mean_eV": 2.28, "range_eV": [1.57, 3.36], "filled_percent": 0, "on_the_dopant_percent": 43}], "energies_looked_at_eV": [-1.2, 3.4]}, "LAK, a meta-GGA made for gaps and bonding": {"k_mesh": "6×6×6, shifted off Γ", "spin": "It was started with a moment, and the array's moments are all parallel. An edge's level is the two spins' mean.", "outcome": "The dopant mixes so strongly with the host's valence band that its holes are neither clearly free nor clearly bound, so they are given no number, Fermi level or mass.", "moment_bohr_magnetons": {"cell": 3.0, "in_the_dopant's_sphere": 3.74, "in_its_neighbours'": -0.5}, "undoped_gap_eV": 1.112, "conduction_edge": {"shift_eV": 0.048, "weight_kept_percent": 90, "on_the_dopant_percent": 7.7, "minority_spin_over_majority_eV": -0.079}, "valence_edge": {"note": "It isn't well defined, since the dopant spreads its weight over levels that lie well apart.", "split_in_the_majority_spin_between": [{"shift_eV": -0.364, "weight_percent": 53}, {"shift_eV": 0.683, "weight_percent": 44}]}, "next_valleys": [{"band": "conduction", "at": "L", "from_the_edge_when_undoped_eV": 0.451, "change_eV": 0.028}], "impurity_bands_in_the_gap": [{"spin": "majority", "mean_eV": 0.07, "range_eV": [-0.14, 0.68], "filled_percent": 91, "on_the_dopant_percent": 26, "on_its_neighbours_percent": 33, "can_hold_electrons": 1}, {"spin": "majority", "mean_eV": 0.43, "range_eV": [0.24, 0.68], "filled_percent": 4, "on_the_dopant_percent": 21, "on_its_neighbours_percent": 31, "can_hold_electrons": 2}], "dopant's_own_levels": [{"shell": "d", "lies": "in the conduction band", "spin": "minority", "mean_eV": 1.84, "range_eV": [1.39, 2.57], "filled_percent": 0, "on_the_dopant_percent": 48}], "energies_looked_at_eV": [-1.2, 3.3]}}, "run_times": ["PBEsol relaxation of a doped cell in VASP, 7 runs (64 atoms): 481 to 2,027 s each on 8 vCPUs (AMD EPYC, Intel Xeon).", "r²SCAN relaxation of a doped cell in VASP, 2 runs (64 atoms): 1,298 to 1,955 s each on 16 vCPUs (Intel Xeon).", "r²SCAN relaxation of a doped cell in VASP (64 atoms): 2,232 s on 32 vCPUs (AMD EPYC).", "r²SCAN stress of the doped cell in VASP (64 atoms): 1,275 s on 32 vCPUs (AMD EPYC).", "r²SCAN stress of the undoped cell in VASP (64 atoms): 699 s on 16 vCPUs (AMD EPYC).", "r²SCAN bands of the doped cell in VASP (64 atoms): 1,150 s on 32 vCPUs (AMD EPYC).", "r²SCAN bands of the undoped cell in VASP (64 atoms): 544 s on 32 vCPUs (Intel Xeon).", "TASK bands of the doped cell in VASP (64 atoms): 861 s on 32 vCPUs (AMD EPYC).", "TASK bands of the undoped cell in VASP (64 atoms): 274 s on 32 vCPUs (AMD EPYC).", "TASK bands of the undoped cell with carriers in a uniform background in VASP (64 atoms): 270 s on 32 vCPUs (Intel Xeon).", "LAK bands of the doped cell in VASP (64 atoms): 912 s on 32 vCPUs (AMD EPYC).", "LAK bands of the undoped cell in VASP (64 atoms): 594 s on 32 vCPUs (Intel Xeon).", "HSE06 bands of the doped cell in VASP (64 atoms): 6,633 s on 32 vCPUs (Intel Xeon).", "HSE06 bands of the undoped cell in VASP (64 atoms): 1,522 s on 32 vCPUs (AMD EPYC)."]}